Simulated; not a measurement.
{"formula": "Fe4Al13", "space_group": "C2/m", "property": "relaxed structure and ground state", "method": {"name": "PBE", "program": "dft", "in_general": "The crystal is relaxed with density functional theory in a plane-wave PAW code, using PBE, a GGA functional, with spin. DFT starts from a learned potential's guess (PET-MAD or PET-OMat) where that lies near the starting structure, and from the starting structure too where the guess goes far. A few collinear magnetic orders are tried wherever a moment survives, and the relaxation keeps the starting symmetry unless such an order lowers it. All this is at 0 K, for perfectly ordered crystals, without zero-point energy, spin–orbit coupling, a Hubbard U or long-range dispersion forces."}, "values": {"volume_Å3_per_atom": 14.39, "density_g_per_cm3": 3.9, "formation_energy_eV_per_atom": -0.323, "band_gap_eV": 0.0, "magnetic_order": "none"}, "structure": {"cell": {"a": 15.431, "b": 8.03, "c": 12.429, "beta": 107.69}, "sites": [["Fe", "4i", 0.0978, 0, 0.5146], ["Fe", "4i", 0.0985, 0, 0.8764], ["Fe", "4i", 0.4092, 0, 0.512], ["Fe", "4i", 0.4147, 0, 0.1172], ["Fe", "8j", 0.1802, 0.2935, 0.2222], ["Al", "2a", 0, 0, 0], ["Al", "4h", 0, 0.2498, 0.5], ["Al", "4i", 0.0211, 0, 0.6701], ["Al", "4i", 0.1767, 0, 0.2189], ["Al", "4i", 0.1951, 0, 0.7274], ["Al", "4i", 0.2591, 0, 0.5385], ["Al", "4i", 0.2628, 0, 0.9648], ["Al", "4i", 0.4128, 0, 0.7117], ["Al", "4i", 0.4263, 0, 0.9198], ["Al", "4i", 0.4348, 0, 0.3268], ["Al", "8j", 0.0077, 0.2334, 0.1699], ["Al", "8j", 0.132, 0.212, 0.3904], ["Al", "8j", 0.1369, 0.2188, 0.0219], ["Al", "8j", 0.1782, 0.2805, 0.8345], ["Al", "8j", 0.1854, 0.2823, 0.6107]], "relaxed_in": "PBE", "starting_structure": "a calculated one from the Materials Project", "before_relaxation": {"space_group": "C2/m", "cell": {"a": 15.302, "b": 7.987, "c": 12.301, "beta": 107.75}, "sites": [["Fe", "4i", 0.0967, 0, 0.5145], ["Fe", "4i", 0.0979, 0, 0.8763], ["Fe", "4i", 0.4092, 0, 0.5121], ["Fe", "4i", 0.4154, 0, 0.118], ["Fe", "8j", 0.1806, 0.2944, 0.2231], ["Al", "2a", 0, 0, 0], ["Al", "4h", 0, 0.251, 0.5], ["Al", "4i", 0.0206, 0, 0.6709], ["Al", "4i", 0.1748, 0, 0.2184], ["Al", "4i", 0.1942, 0, 0.7283], ["Al", "4i", 0.2599, 0, 0.544], ["Al", "4i", 0.263, 0, 0.9627], ["Al", "4i", 0.4147, 0, 0.7135], ["Al", "4i", 0.426, 0, 0.9202], ["Al", "4i", 0.434, 0, 0.3266], ["Al", "8j", 0.0072, 0.2342, 0.1689], ["Al", "8j", 0.1318, 0.2133, 0.3906], ["Al", "8j", 0.1376, 0.2186, 0.0223], ["Al", "8j", 0.1778, 0.2797, 0.8352], ["Al", "8j", 0.1853, 0.2827, 0.6111]]}}, "notes_on_the_results": {"notes": ["Relaxed Fe₄Al₁₃: space group C2/m, 51 atoms in the primitive cell, 14.39 Å³ per atom, 3.90 g/cm³", "Neighbours: Fe1 and Fe3 have 10 Al at 2.41 to 2.77 Å and 1 Fe at 2.91 to 2.93 Å. Fe2 has 10 Al at 2.44 to 2.71 Å. Fe4 has 11 Al at 2.46 to 2.86 Å. Fe5 has 9 Al at 2.36 to 2.61 Å. Al1 has 2 Fe at 2.47 Å and 8 Al (4 at 2.70 and 4 at 2.80 Å). Al2 has 4 Fe at 2.48 Å and 8 Al (4 at 2.79, 2 at 2.86 and 2 at 2.89 Å). Al3 has 3 Fe (1 at 2.47, 1 at 2.48 and 1 at 2.55 Å) and 7 Al at 2.56 to 2.87 Å. Al4, Al6 and Al7 have 2 Fe at 2.36 to 2.53 Å and 10 Al at 2.68 to 3.12 Å. Al5 and Al9 have 4 Fe at 2.47 to 2.71 Å and 7 Al at 2.53 to 2.81 Å. Al8 has 4 Fe (1 at 2.47, 2 at 2.49 and 1 at 2.86 Å) and 7 Al at 2.53 to 2.68 Å. Al10 has 3 Fe (1 at 2.45, 1 at 2.53 and 1 at 2.62 Å) and 7 Al at 2.54 to 2.89 Å. Al11 has 3 Fe (1 at 2.44, 1 at 2.55 and 1 at 2.59 Å) and 9 Al at 2.68 to 3.12 Å. Al12, Al14 and Al15 have 3 Fe at 2.46 to 2.77 Å and 9 Al at 2.63 to 3.08 Å. Al13 has 3 Fe (1 at 2.45, 1 at 2.46 and 1 at 2.81 Å) and 9 Al at 2.64 to 3.10 Å.", "Formation energy: −0.323 eV per atom, from ferromagnetic bcc Fe (space group Im-3m) and fcc Al (space group Fm-3m).", "Magnetism: no moments. No lower state came from starting with parallel or opposed spins.", "Band gap (PBE): none, so it is a metal. The density of states at the Fermi level, averaged over about 0.1 eV, is 0.35 per eV per atom."]}, "run_times": {"this_calculation": ["The learned potential PET-OMat, first guess at the structure, which DFT may not use (51 atoms): 12 s on 4 vCPUs (AMD EPYC).", "PBE single point, 29 runs: from 11 s (51 atoms, 64 k-points, light settings) to 3.9 min (102 atoms, 30 k-points, spin-polarised, light settings) on 16 vCPUs, summing to 22 min.", "PBE relaxation, 3 runs (51 atoms): from 54 s (72 k-points, 5 steps) to 64 s (64 k-points, spin-polarised, 7 steps) on 16 vCPUs (AMD EPYC), summing to 3.0 min.", "PBE single point, 3 runs (51 atoms, 48 k-points, spin-polarised, light settings): 79 s to 5.6 min each on 16 vCPUs (AMD EPYC), summing to 12 min.", "PBE single point with band energies (51 atoms, 72 k-points, bands at 116 k-points): 46 s on 16 vCPUs (AMD EPYC).", "Together these used 10 vCPU-hours."]}}